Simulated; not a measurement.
{"formula": "AgSe", "space_group": "C2/m", "property": "relaxed structure and formation energy", "method": {"name": "r²SCAN", "program": "dft", "known_error": "On compounds other than oxides and halides in our tests, it missed measured formation enthalpies by 0.06 eV per atom and volumes by 1.6% on average. Its competing phases and elements may have used any of our builds. Put on one zero, their energies agreed within 0.13 meV per atom in nine of ten, but about one magnetic run in fifty ended in another state."}, "notes": ["A learned potential took the relaxation's first steps, and DFT finished it. No distortion of lower symmetry was looked for, except any that an order of spins or orbitals brings, so the crystal may be unstable against one.", "The hull is built from a list of measured and predicted phases of these elements, in the same method. Most of those were relaxed by a learned potential and then loosely by DFT, which in a few left the potential's cell as it was.", "In our tests the cohesive energies of 22 transition metals missed by 0.4 eV per atom on average, and a compound carries its elements' errors in proportion.", "The states at the Fermi level are averaged over about 0.1 eV.", "A label such as Ag1 counts that element's sites, in the structure's order.", "The formation energy is relative to fcc Ag and trigonal Se."], "values": {"formation_energy_eV_per_atom": -0.074, "energy_above_hull_meV_per_atom": 36, "cohesive_energy_eV_per_atom": 2.77, "band_gap_eV": 0.0, "states_at_fermi_level_per_eV_per_atom": 0.32, "unenhanced_sommerfeld_coefficient_mJ_per_K2_per_mol_of_atoms": 0.75, "density_g_per_cm3": 7.05, "volume_Å3_per_atom": 22.0, "magnetic_order": "none", "dimensions_of_bonding": 3, "is_polar": false, "nearest_neighbours_Å": {"Ag–Se": 2.57}, "neighbours": {"Ag1": "6 Se (2 at 2.57 and 4 at 2.96 Å, the nearest two 180° apart) [AgSe₆ octahedron, uneven bonds, angles 80 to 100°]", "Ag2": "6 Se (4 at 2.57 and 2 at 3.38 Å)", "Se": "6 Ag (3 at 2.57, 2 at 2.96 and 1 at 3.38 Å)"}, "shortest_distances_of_other_pairs_Å": {"Ag–Ag": 3.81}, "lowest_mixture_of_other_formulas": [{"formula": "AgSe2", "space_group": "Pnnm", "share_of_atoms": 0.5, "formation_energy_eV_per_atom": -0.088, "structure_is_by_analogy": true}, {"formula": "Ag2Se", "space_group": "P2_12_12_1", "share_of_atoms": 0.5, "formation_energy_eV_per_atom": -0.132, "structure_is_from": "the Materials Project"}], "energy_above_that_mixture_meV_per_atom": 36}, "structure": {"cell": {"a": 7.398, "b": 3.814, "c": 6.796, "beta": 113.35}, "sites": [["Ag", "2a", 0, 0, 0], ["Ag", "2d", 0, 0.5, 0.5], ["Se", "4i", 0.1866, 0, 0.7517]], "relaxed_in": "r²SCAN", "before_relaxation": {"source": "a calculated one from the Alexandria database", "space_group": "C2/m", "cell": {"a": 7.621, "b": 3.867, "c": 6.864, "beta": 114.86}, "sites": [["Ag", "2a", 0, 0, 0], ["Ag", "2d", 0, 0.5, 0.5], ["Se", "4i", 0.1813, 0, 0.7554]]}}, "notes_on_the_results": {"notes": ["Through its 6 Se, each Ag shares edges with 12 Ag, and corners with 6 Ag (Ag–Se–Ag 162 to 171°).", "Another structure of this formula, one built by analogy with a form of AgTe, in space group Pnma, lies 2 meV per atom below the crystal, which counts as a tie, and its volume is about 2% larger.", "The relaxed crystal is itself among the listed phases, one built by analogy with a form of AuSe.", "No lower state came from starting with parallel spins."]}, "run_times": {"relaxation_and_ground_state": ["The learned potential PET-MAD, first guess at the structure, which DFT may not use (4 atoms): 15 s on 4 vCPUs (AMD EPYC).", "r²SCAN single point, 4 runs (4 atoms): from 7 s (375 k-points, light settings) to 16 s (375 k-points, spin-polarised, light settings) on 4 vCPUs (Intel Xeon), summing to 45 s.", "r²SCAN relaxation (4 atoms, 400 k-points, 6 steps): 19 s on 4 vCPUs (Intel Xeon).", "r²SCAN relaxation (4 atoms, 2,592 k-points, 6 steps): 38 s on 16 vCPUs (Intel Xeon).", "r²SCAN single point with band energies (4 atoms, 500 k-points, bands at 636 k-points): 5 s on 16 vCPUs (AMD EPYC).", "Together these used 17 vCPU-minutes."]}}